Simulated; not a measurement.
{"formula": "CsScCrCl6", "space_group": "C2", "property": "effective masses", "method": {"name": "r²SCAN+U+rVV10 without spin–orbit coupling or phonons, as the bare bands' conductivity masses, averaged over each edge's carriers at 300 K", "program": "The DFT code and BoltzTraP2 26.3.1"}, "notes": ["A carrier's mass is the harmonic mean over directions.", "The distance to the next band is the least at one k-point, among the states within 0.1 eV of the edge.", "A density-of-states mass is that of one band with both spins which would hold as many carriers.", "The moments are held in their order, which a real crystal may have lost at 300 K. Another order, even of nearly the same energy, can halve or double a heavy mass.", "Values are capped at 50 mₑ. A heavier mass is only rough, and the interpolation's noise can make it far too light.", "These masses can depend strongly on the U, and with the same U two codes differed by a quarter in one of our tests. Real carriers in such a crystal may hop as small polarons, which are left out.", "Coordinates of k are in the reciprocal axes of the conventional cell.", "The remaining notes are on the crystal's structure and ground state.", "In our tests on five chlorides and bromides, the gap in r²SCAN with a U was up to 1.5 eV too narrow.", "r²SCAN+U+rVV10 can choose the wrong magnetic order, or give one to a crystal that really has none."], "caution": "Some of these results are doubtful; see the notes after them.", "structure": {"cell": {"a": 6.657, "b": 10.902, "c": 7.766, "beta": 92.88}, "sites": [["Cs", "2a", 0, 0, 0], ["Sc", "2b", 0, 0.3452, 0.5], ["Cr", "2b", 0, 0.6848, 0.5], ["Cl", "4c", 0.128, 0.5236, 0.6839], ["Cl", "4c", 0.1714, 0.2067, 0.704], ["Cl", "4c", 0.1855, 0.8383, 0.6677]], "relaxed_in": "r²SCAN+U+rVV10 (U = 1 eV on Cr)", "starting_structure": "a calculated one from the Alexandria database"}, "values": {"electron_mass_mₑ": 23, "electron_masses_by_direction_mₑ": {"at 6° from [101]": 15, "along b": 21, "at 3° from [10−1]": "over 50"}, "electron_density_of_states_mass_mₑ": 9.0, "effective_density_of_conduction_states_at_300_K_per_cm3": 6.8e+20, "conduction_bottom_at": "zone-boundary point k = (0, 1, 0.5)", "distance_to_the_next_conduction_band_of_its_spin_eV": 0.41, "distance_to_the_conduction_bottom_of_the_other_spin_eV": 0.48, "hole_mass_mₑ": "over 50", "hole_masses_by_direction_mₑ": {"at 13° from a": 41, "along b": 46, "at 13° from the normal to the ab plane": "over 50"}, "hole_density_of_states_mass_mₑ": 13, "effective_density_of_valence_states_at_300_K_per_cm3": 1.1e+21, "valence_top_at": "zone-boundary point k = (0, 0, 0.5)", "distance_to_the_next_valence_band_of_its_spin_eV": 0.96, "distance_to_the_valence_top_of_the_other_spin_eV": 2.46}, "ground_state": {"method": "r²SCAN+U+rVV10", "program": "dft", "energy_above_hull_meV_per_atom": 42, "magnetic_order": "ferromagnetic", "kind_of_order_is_decided_in_this_method": false}, "notes_on_the_results": {"notes": ["Electrons, whose edge lies at the zone-boundary point k = (0, 1, 0.5): 15.1 mₑ at 6° from [101], 20.6 along b and 69 at 3° from [10−1], with a harmonic mean of 23.2. Their density-of-states mass, that of one band with both spins which would hold as many carriers as all their valleys do, is 9.01 mₑ. At the edge's own wavevector, the next band of its spin lies 0.56 eV higher. Among the states within 0.1 eV of the edge, that vertical distance falls to about 0.41 eV. The other spin's edge lies about 0.48 eV higher.", "Holes, whose edge lies at the zone-boundary point k = (0, 0, 0.5): 40.7 mₑ at 13° from a, 46.5 along b and 190 at 13° from the normal to the ab plane, with a harmonic mean of 59. Their density-of-states mass, that of one band with both spins which would hold as many carriers as all their valleys do, is 12.6 mₑ. At the edge's own wavevector, the next band of its spin lies 1.08 eV lower. Among the states within 0.1 eV of the edge, that vertical distance falls to about 0.96 eV. The other spin's edge lies about 2.46 eV lower.", "The gap of these bands, 1.61 eV, is well under HSE06's, 3.26, but HSE06 can overstate the gaps of such compounds, so either may be the nearer.", "The remaining notes are on the crystal's structure and ground state.", "The magnetic order is undecided, since the lowest states are too close to rank with confidence."], "on_the_method": {"known_error": "We have no test on magnets or on bands as narrow as its electrons' and holes', whose masses depend strongly on the functional and the U, and whose real carriers often hop as small polarons."}}, "run_times": {"this_property": ["r²SCAN+U+rVV10 single point with band energies, 4 runs (9 atoms, 144 k-points, spin-polarised): from 32 s (bands at 102 k-points) to 52 s (bands at 320 k-points) on 16 vCPUs (Intel Xeon), summing to 2.8 min.", "BoltzTraP2, band interpolation and Boltzmann transport (9 atoms, 3 bands, 125 irreducible k-points): 3 s on 4 vCPUs (AMD EPYC).", "Together these used 44 vCPU-minutes."]}}